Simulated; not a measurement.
{"formula": "Sr2Pd6InSi", "space_group": "C2/m", "property": "electric field gradients and quadrupole couplings", "method": {"name": "r²SCAN", "program": "our DFT code", "known_error": "In our tests on 74 crystals, 83 quadrupole couplings of various elements lay typically 10% from the measured ones, and within 25% four times in five, though small ones can be far off."}, "notes": ["The gradients are for atoms at rest. Vzz is the tensor's principal value of largest size. A coupling is the size of eQVzz/h, for the isotope's tabulated quadrupole moment Q (Stone, IAEA, INDC(NDS)-0833, 2021). A site's number counts its element's sites in the structure's order.", "Spin–orbit coupling is left out, which can move the gradients at and beside In. In our tests it moved some heavy elements' by next to nothing, and Bi's in Bi₂Se₃ by over half."], "caution": "Some of these results are doubtful; see the notes after them.", "values": {"sites": {"Sr": {"Vzz_1e21_V_per_m2": 1.57, "asymmetry": 0.14, "isotope": "87Sr", "quadrupole_coupling_size_MHz": 11.6, "highest_NQR_line_MHz": 1.93}, "Pd1": {"Vzz_1e21_V_per_m2": -8.78, "asymmetry": 0.2, "isotope": "105Pd", "quadrupole_coupling_size_MHz": 140, "highest_NQR_line_MHz": 41.7}, "Pd2": {"Vzz_1e21_V_per_m2": -10.4, "asymmetry": 0.4, "isotope": "105Pd", "quadrupole_coupling_size_MHz": 166, "highest_NQR_line_MHz": 48.5}, "In": {"Vzz_1e21_V_per_m2": -25.8, "asymmetry": 0.16, "Vzz_axis": "at 36° to its shortest bond (to Pd)", "isotope": "115In", "quadrupole_coupling_size_MHz": 482, "highest_NQR_line_MHz": 80.1}, "Si": {"Vzz_1e21_V_per_m2": -4.75, "asymmetry": 0.09}}}, "structure": {"cell": {"a": 11.717, "b": 5.694, "c": 8.242, "beta": 128.44}, "sites": [["Sr", "4i", 0.2562, 0, 0.7927], ["Pd", "4i", 0.2537, 0, 0.385], ["Pd", "8j", 0.0199, 0.2456, 0.2937], ["In", "2a", 0, 0, 0], ["Si", "2d", 0, 0.5, 0.5]], "relaxed_in": "r²SCAN", "starting_structure": "a calculated one from the Alexandria database"}, "ground_state": {"method": "r²SCAN", "program": "our DFT code", "energy_above_hull_meV_per_atom": 84, "magnetic_order": "none"}, "notes_on_the_results": {"notes": ["By Löwdin's projections, In's p orbital along the axis of Vzz holds 0.95 electrons, and the two across it 0.66 each on average. These counts move charge from anions to cations, so they compare only between sites with like neighbours, and to about 0.03 electron. In our tests such counts followed large changes of a gradient, but not always those of about 10%.", "The gradient at Pd1 and Pd2 is what is left of large parts that cancel. In our repeats of gradients over 0.3 × 10²¹ V/m² that passed our other checks, our DFT code's and VASP's sizes differed by over a quarter at 3 of 36 sites of Pd and 12 of 55 of Pt.", "At Sr, Pd1, Pd2 and Si, a coarser mesh of k-points may change the gradient by up to a quarter, or by 0.04 × 10²¹ V/m² where it is small."]}, "run_times": {"this_property": ["Our DFT code, r²SCAN single point with electric field gradients, 2 runs (10 atoms): 20 s (864 k-points) and 33 s (2,025 k-points) on 16 vCPUs (AMD EPYC).", "Our DFT code, r²SCAN single point (10 atoms, 420 k-points): 18 s on 16 vCPUs (AMD EPYC).", "Together these used 19 vCPU-minutes."]}}